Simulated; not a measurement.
{"series": "Decomposition of M(CH2CHCH2)(CO)3 in the gas", "what_changes": "the metal M", "about": "These values are gathered from the members' own records, and the series may have further members that aren't given here. A pair of members is compared in the methods that have both. The methods disagree on it if two put it in opposite orders, each by more than any stated margin, and it's otherwise too close to tell if one is within that margin. Signs are counted likewise. A percentage is null where the mean size is within the margin. Agreement between methods doesn't show that they're right.", "quantities": [{"quantity": "log10 of the forward rate per second of the first step of decomposition, or of a ceiling on it, at 300 °C", "methods_and_checks": ["Single points in Gaussian bases in the DFT code, on PBE0-D3(BJ) structures, for the single steps that a search with the learned potential OrbMol-v2 found likeliest. Saddles have transition-state theory's rates, and bonds that break without one a ceiling, from rejoining at every collision. The rates are for 10 Pa of the vapour in 100 Pa of N2, and are forward ones alone, so less is lost where the products rejoin. Surfaces, chains and routes of several steps aren't counted, and can be far faster. Against 5 measured rates of silanes' and aluminium alkyls' eliminations at high pressure, the rates were off by a mean factor of 18.1 in ωB97M-V, 19.8 in PBE0-D3(BJ) and 86.0 in r²SCAN-D4. As free-energy barriers, in ωB97M-V, 8 differences between them of over 0.2 eV (0.68 on average) were 29% off, and 100% had the right sign. So ωB97M-V missed our pass mark (tenfold, with differences under 50% off and 85% right in sign). No transition metal's rate was checked, nor the slowing at low pressure."], "members": [{"member": "Co(CH2CHCH2)(CO)3", "note": "In ωB97M-V at 300 °C the fastest is Co(CH2CHCH2)(CO)3 → Co(CH2CHCH2)(CO)2 + CO, which has only a ceiling. It's for single molecules, with no oligomer counted. Its own record has doubts.", "ωB97M-V": 6.3, "PBE0-D3(BJ)": 5.8, "r²SCAN-D4": 4.9, "ωB97M(2)": 3.6, "CCSD(T)": 5.7}, {"member": "Ir(CH2CHCH2)(CO)3", "note": "In ωB97M-V at 300 °C the fastest is Ir(CH2CHCH2)(CO)3 → Ir(CH2CHCH2)(CO)2 + CO, which has only a ceiling. It's for single molecules, with no oligomer counted. Its own record has doubts.", "ωB97M-V": 6.6, "PBE0-D3(BJ)": 6.3, "r²SCAN-D4": 6.1, "ωB97M(2)": 6.4, "CCSD(T)": 6.6}], "agreement": {"margin": 0.5, "all methods": {"on_each_member's_sign": {"agree": 2, "disagree": 0}, "on_each_pair's_order": {"agree": 0, "disagree": 0, "too_close_to_tell": 1}}, "PBE0-D3(BJ) against ωB97M-V": {"on_each_member's_sign": {"agree": 2, "disagree": 0}, "on_each_pair's_order": {"agree": 0, "disagree": 0, "too_close_to_tell": 1}, "mean_difference": -0.4, "mean_absolute_difference_as_percent_of_the_mean_size": 6.2, "mean_absolute_difference_in_changes_between_members_as_percent_of_their_mean_size": null}, "r²SCAN-D4 against ωB97M-V": {"on_each_member's_sign": {"agree": 2, "disagree": 0}, "on_each_pair's_order": {"agree": 0, "disagree": 0, "too_close_to_tell": 1}, "mean_difference": -0.95, "mean_absolute_difference_as_percent_of_the_mean_size": 14.7, "mean_absolute_difference_in_changes_between_members_as_percent_of_their_mean_size": null}, "ωB97M(2) against ωB97M-V": {"on_each_member's_sign": {"agree": 2, "disagree": 0}, "on_each_pair's_order": {"agree": 0, "disagree": 0, "too_close_to_tell": 1}, "mean_difference": -1.45, "mean_absolute_difference_as_percent_of_the_mean_size": 22.5, "mean_absolute_difference_in_changes_between_members_as_percent_of_their_mean_size": null}, "CCSD(T) against ωB97M-V": {"on_each_member's_sign": {"agree": 2, "disagree": 0}, "on_each_pair's_order": {"agree": 0, "disagree": 0, "too_close_to_tell": 1}, "mean_difference": -0.3, "mean_absolute_difference_as_percent_of_the_mean_size": 4.7, "mean_absolute_difference_in_changes_between_members_as_percent_of_their_mean_size": null}}}]}